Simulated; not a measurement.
{"formula": "Sc3Pd12Sn", "space_group": "P4/mmm", "property": "plasma frequency and Fermi velocity", "method": {"name": "r²SCAN", "program": "The DFT code and BoltzTraP2 26.3.1", "known_error": "In our tests on 28 metals, its plasma frequencies missed the measured ones by 13% in the median and were mostly too high, most of all in the magnets Fe and FeSn, at 1.7 and 2.6 times the measured."}, "notes": ["BoltzTraP2 interpolated the bands from 1309 irreducible k-points. The sums over the Fermi surface are at 300 K, without spin–orbit coupling. The plasma frequency is Drude's, unscreened. All electrons are taken to have one mean free path λ, which isn't calculated. Correlations that make electrons heavier are left out."], "structure": {"cell": {"a": 3.985, "c": 15.897}, "sites": [["Sc", "1a", 0, 0, 0], ["Sc", "2g", 0, 0, 0.2486], ["Pd", "1c", 0.5, 0.5, 0], ["Pd", "1d", 0.5, 0.5, 0.5], ["Pd", "2h", 0.5, 0.5, 0.25], ["Pd", "4i", 0, 0.5, 0.1246], ["Pd", "4i", 0, 0.5, 0.3742], ["Sn", "1b", 0, 0, 0.5]], "relaxed_in": "r²SCAN", "starting_structure": "a calculated one from the Alexandria database"}, "values": {"plasma_frequency_eV": 3.5, "rms_fermi_velocity_1e5_m_per_s": 3.64, "resistivity_times_mean_free_path_1e-16_ohm_m2": 17.2, "lowest_plasma_frequency_eV": 2.98, "highest_plasma_frequency_eV": 3.74, "resistivity_times_mean_free_path_along_best_axis_1e-16_ohm_m2": 16.0, "resistivity_times_mean_free_path_along_worst_axis_1e-16_ohm_m2": 20.0}, "ground_state": {"method": "r²SCAN", "program": "dft", "energy_above_hull_meV_per_atom": 0, "magnetic_order": "none"}, "notes_on_the_results": {"notes": ["The plasma frequency is 3.74 eV in the ab plane and 2.98 along c, with a root mean square of 3.50. On their own k-mesh, these sums have 0.56 states per eV and atom at the Fermi level.", "The resistivity times λ is 16.0 × 10⁻¹⁶ Ω m² in the ab plane and 20.0 along c, with a harmonic mean of 17.2."]}, "run_times": {"this_property": ["r²SCAN single point with band energies, 11 runs (16 atoms, 196 k-points): from 13 s (bands at 98 k-points) to 68 s (bands at 320 k-points) on 16 vCPUs, summing to 8.4 min.", "BoltzTraP2, band interpolation and Boltzmann transport, 5 runs (16 atoms, 11 bands): from 6 s (40 irreducible k-points) to 10 s (1,309 irreducible k-points) on 4 vCPUs (AMD EPYC), summing to 38 s.", "Together these used 2.3 vCPU-hours."]}}